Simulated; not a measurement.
{"formula": "V2IrPd", "space_group": "Pmmn", "property": "Bader charges", "method": {"name": "r²SCAN, with Bader's analysis of the density", "program": "our DFT code", "known_error": "In our tests on over 100 crystals, our DFT code's and VASP's mean charges of an element differed by 0.01 e in the median, and by about 0.3 e at most, in perchlorates, where our DFT code's match a calculation with all the electrons."}, "notes": ["A Bader charge is not an oxidation state: in a salt it's usually smaller, and in an alloy it also counts how the atoms share the space.", "Our own script averages the atoms' charges, and gives any maximum of the density on a bond between two like atoms of a non-metal or metalloid to those atoms.", "Electrons between the atoms, as in an electride, count as an atom's unless the density has a maximum there.", "The values leave out spin–orbit coupling.", "The remaining notes are on the crystal's structure and ground state.", "r²SCAN can give a metal moments that are too large, or that the real one lacks, and can choose the wrong order."], "caution": "The crystal's structure or ground state is in some doubt; see the notes after the results.", "values": {"mean_charges_e": {"V": 1.12, "Ir": -1.42, "Pd": -0.83}, "mean_basin_volumes_Å3": {"V": 9.8, "Ir": 19.9, "Pd": 16.6}}, "structure": {"origin_choice": 2, "cell": {"a": 4.37, "b": 5.474, "c": 4.683}, "sites": [["V", "4e", 0.25, 0.5053, 0.1793], ["Ir", "2a", 0.25, 0.25, 0.6945], ["Pd", "2b", 0.25, 0.75, 0.6726]], "relaxed_in": "r²SCAN", "starting_structure": "a calculated one from the Alexandria database"}, "ground_state": {"method": "r²SCAN", "program": "our DFT code", "energy_above_hull_meV_per_atom": 84, "magnetic_order": "antiferromagnetic"}, "notes_on_the_results": {"notes": ["The remaining notes are on the crystal's structure and ground state.", "In its magnetic order, a distortion shifts atoms by up to 0.02 Å, which is averaged out in the structure that is given."]}, "run_times": {"this_property": ["Our DFT code, r²SCAN single point with Bader charges (16 atoms, 432 k-points, spin-polarised): 75 s on 16 vCPUs (Intel Xeon)."]}}